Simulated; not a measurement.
{"formula": "BiZn2VO6", "space_group": "P-1", "property": "point defect", "of": {"defect": "O vacancy", "site": ["O", "2i", 0.4448, 0.6222, 0.1944]}, "method": {"name": "r²SCAN supercell at one k-point, searched from several starting structures in PBEsol, corrected for its size, and set against HSE06's band edges", "program": "VASP 6.6.1, with our DFT code for the band edges and the permittivity, and pydefect 0.10.1 for the correction", "known_error": "Seven anion vacancies' levels were 0.6 eV from measured ones on average; formation energies were 0.5 eV off for Schottky and Frenkel pairs, nearly all in halides, and a like calculation of neutral oxygen vacancies was 0.8 eV off."}, "caution": "Some of these results are doubtful; see the notes after them.", "values": {"host_band_gap_eV": 4.05, "stable_charges": null, "transition_levels": [{"charges": "+2/+1", "above_valence_band_eV": 2.7, "below_conduction_band_eV": 1.34}, {"charges": "+1/0", "above_valence_band_eV": null, "below_conduction_band_eV": null}], "formation_energy_with_fermi_level_at_valence_band_top_eV": {"+2": -3.68, "+1": -0.98, "0": null}, "formation_energy_with_fermi_level_in_mid_gap_eV": 0.36, "growth_for_these_energies": {"favours_the_defect": "most", "chemical_potentials_from_elements_at_0_K_eV": {"O": -2.37}, "in_equilibrium_with": ["elemental Bi", "solid ZnO from the Materials Project", "solid BiVO₄ from the Materials Project", "solid ZnV₂O₄ from the Materials Project"]}, "opposite_growth": {"chemical_potentials_from_elements_at_0_K_eV": {"O": -1.1}, "in_equilibrium_with": ["O₂ gas at 1000 K and 1 bar"], "adds_to_formation_energy_eV": 1.27}, "unpaired_electrons": {"+2": 0, "+1": 1, "0": 0}, "capture_of_a_carrier": {"charge_before": 1, "captures": "hole", "zero_phonon_line_eV": 2.7, "relaxation_energy_eV": 1.2, "mean_phonon_energy_meV": 61, "huang_rhys_factor": 19.8, "classical_barrier_to_nonradiative_capture_eV": 0.47, "emission_peak_if_radiative_eV": 1.5, "emission_width_at_300_K_eV": 0.7}}, "structure": {"cell": {"a": 5.725, "b": 6.863, "c": 6.897, "alpha": 80.32, "beta": 79.11, "gamma": 80.56}, "sites": [["Bi", "2i", 0.2157, 0.2963, 0.2147], ["Zn", "2i", 0.2762, 0.9082, 0.5885], ["Zn", "2i", 0.2792, 0.3876, 0.6719], ["V", "2i", 0.2284, 0.8052, 0.1148], ["O", "2i", 0.009, 0.3131, 0.8941], ["O", "2i", 0.135, 0.6605, 0.6209], ["O", "2i", 0.1393, 0.9848, 0.279], ["O", "2i", 0.3373, 0.9058, 0.8823], ["O", "2i", 0.3581, 0.1904, 0.494], ["O", "2i", 0.4448, 0.6222, 0.1944]], "relaxed_in": "r²SCAN", "starting_structure": "a calculated one from the Materials Project"}, "ground_state": {"method": "r²SCAN", "program": "our DFT code", "energy_above_hull_meV_per_atom": 3, "magnetic_order": "none"}, "notes_on_the_results": {"notes": ["Charges from +2 to −2 were calculated, in a supercell of 80 atoms whose images lie 10.5 Å apart. There, at one mean-value k-point, away from Γ, VASP relaxed 17 defect structures with PBEsol, and then, with r²SCAN, the best at each charge that the defect held. A relaxation stops, often at its first step in the second functional, once it is predicted to gain under 4 meV more in the first or 8 meV in the second, and that gain is counted. One that runs out of steps may have up to 50 meV left. The size correction (after Kumagai and Oba) uses a static permittivity of 12.7 to 18.4 by axis. Of three sites it is on the one that is lowest at a charge of +2, by 0.80 and 1.64 eV in PBEsol. Its other charges were started only there, and on another site its levels may differ. Of the six sites that O has, only three were calculated.", "Aligned by the mean electrostatic potential, HSE06's valence-band top lies 0.59 eV below r²SCAN's, and its conduction-band bottom 0.47 eV above r²SCAN's, whose gap is 2.99 eV with the supercell's settings. These values leave out spin–orbit coupling, which narrows the ground state's gap by 0.03 eV. Unless it is said below, a deep level stays put while those edges move, so its depth changes by that edge's shift.", "At a charge of +2, one O atom nearby moves 2.6 Å, into the empty site (so that the vacancy is then on that atom's site), and then has 1 V at 1.69 Å and 1 Zn at 1.99 Å. At a charge of +1, with one unpaired electron and 83% of the atoms' spin on one V, one O atom nearby moves 2.7 Å, into the empty site (so that the vacancy is then on that atom's site), and then has 1 V at 1.71 Å and 1 Zn at 1.96 Å. At a charge of −1, with one unpaired electron and 85% of the atoms' spin on one V, its nearest V (at first 1.71 Å away) moves about 0.1 Å inwards, and its nearest Zn (at first 1.96 Å away) moves about 0.55 Å inwards.", "These energies put the crystal 3 meV per atom above its competing phases of other formulas, which is within the functional's error, so it is taken as level with them, which narrows the chemical potentials' range or fixes them.", "At a charge of +1 the defect can capture a hole from the valence-band top, which frees 2.70 eV. The atoms then move, by 3.5 amu^½ Å in mass-weighted distance, and give 1.20 eV to phonons, so the emission peaks at 1.50 eV. Of that relaxation, 0.34 eV is the correction for the cell's size, mostly for the ions' polarisation beyond it. The motion and its forces are only those within the cell. By the forces that set off that motion, the phonons' mean energy is 61 meV, and so the Huang–Rhys factor is 20. That makes the band 0.64 eV wide at half its height in the cold, and 0.70 eV at 300 K. The two states' parabolas cross 0.47 eV up, which is the classical barrier to capture without light. Any error in HSE06's gap passes into these energies. Stiff modes rule the phonons' mean energy, so the Huang–Rhys factor is a lower bound. The hole is taken from its band's edge, though by this method it first traps itself in this crystal, by 0.45 eV, which would lower the zero-phonon line by as much. In our tests in GaN, this method's emission peaks were 0.15 to 0.9 eV too low.", "At a charge of −1, but for the move of the conduction-band bottom to HSE06's, electrons are bound hardly more deeply than in the perfect crystal, if at all, and may lie on the host. So that charge isn't counted. The closed shell at a charge of 0 came out unstable beside a stable open one, from whose structure it wasn't started. So a lower form or spin of it may have been missed, and its energy and levels aren't settled. A separate search, for the crystal's neutral vacancies, which our DFT code relaxed from a learned potential's guesses, found this defect lower, with a formation energy at the valence-band top of 1.82 eV at a charge of 0, though perhaps on another site. So a stable charge or a level may be missing or wrong here. Whether a charge more negative than 0 is stable isn't known, since that turns on an energy that this method can't give.", "These numbers aren't settled, and are only for information. The charges that came out stable are +2, +1 and −1. With the Fermi level at the valence-band top, the formation energy came out at 2.60 eV at a charge of 0, 5.72 eV at −1 and 10.72 eV at −2. Counted from the valence-band top, the runs put the level (+1/−1) at 3.35 eV.", "O₂ is taken as no richer than at 1000 K and 1 bar, and all else is at 0 K. With the Fermi level less than 1.84 eV above the valence-band top its energy is below zero, so it would form until it had pushed the Fermi level back.", "Its structure at a charge of 0 isn't described here, and may differ by bonds that are broken or made. At a charge of +2 and +1 the vacancy has moved from the site that is named to a neighbouring one, which may be of another kind. Only the nearest neighbours are listed, so longer bonds may be left out. In such a compound of Bi and V, HSE06's gap may be too wide as well as too narrow, and the levels' depths err with it. The edges' error also passes into the formation energies of charged states, and of those with a shallow or localised carrier.", "The remaining notes are on the crystal's structure and ground state.", "Without spin–orbit coupling, a wide gap in r²SCAN of an oxide of Bi is typically within about 10% of the measured edge of absorption."]}, "run_times": {"this_property": ["Our DFT code, r²SCAN single point (20 atoms, 36 k-points): 10 s on 4 vCPUs (Intel Xeon Platinum 8488C).", "Our DFT code, HSE06 single point with band energies (20 atoms, 30 k-points, bands at 5 k-points): 3.4 min on 16 vCPUs (Intel Xeon).", "Our DFT code, r²SCAN single point with band energies (20 atoms, 80 k-points, bands at 4 k-points): 7 s on 16 vCPUs (Intel Xeon).", "Our DFT code, r²SCAN DFPT Γ-point phonons, permittivity and Born charges with their ground state (20 atoms, 36 k-points, further k-points of its own for the field's response): 37 s on 16 vCPUs (AMD EPYC).", "pydefect, finite-size charge corrections, 19 runs: 1 to 2 s each on 4 vCPUs, summing to 34 s.", "Its runs, timed or not, include those on the perfect crystal, and any on an element, but not those behind its hull of competing phases."]}}